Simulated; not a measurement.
{"conductor": "CoSi (B20)", "space_group": "P2_13 (198)", "shape": "a free-standing (111) film whose faces are the two unlike sides of one cut, with the upper ending in Co that, as cut, lies 0.71 Å above the next layer, of Si", "atoms_in_the_bare_cut's_repeat": "Co12Si12", "nominal_thickness_nm_at_r²SCAN's_lattice": 0.76, "series": ["The (111) films of CoSi (B20) whose faces are the two unlike sides of one cut, with the upper ending in Co that, as cut, lies 0.71 Å above the next layer, of Si", "Conductors' bare films of about 0.7 nm in thickness"], "about": "The ballistic conductance counts the channels that are open along the current, with the atoms at rest. It's the most that this perfect periodic structure could pass, with ideal contacts, and isn't a resistivity: a real line conducts far less once it's longer than a mean free path, and roughness can scatter its surface's states most.", "method": "Plane-wave PAW DFT in VASP, in r²SCAN, PBEsol and RPBE, at 450 eV, with the datasets Si and Co, about 15 Å of vacuum and no dipole correction. The structure is r²SCAN's, and in PBEsol and RPBE it's scaled evenly to that method's own bulk volume, without being relaxed again. The self-consistent run, which gives the work function, has a Gaussian smearing of 0.06 eV, and k-points that span 60 Å or more. In its fixed potential we took the bands and their slopes at 68 k-points in r²SCAN. Our own script then continued each level linearly across its cell of that mesh, found the chemical potential at 300 K, and averaged the number of open channels over the electrons' energies. The bulk's values are calculated likewise, along the same direction. The nominal thickness is that of a layer that holds the conductor's atoms at the bulk's mean volume for an atom. The excess energy is at 0 K, over as much of the bulk crystal as its atoms make. 1 fΩ m² is 10⁻¹⁵ Ω m², and one quantum is 77.5 µS.", "structure_found_by": "It's a flat cut through the crystal. It keeps r²SCAN's bulk lattice along its plane, in the shortest repeat. PBEsol relaxed all its atoms, both as cut and from a shaken start with no symmetry. The shaken one ended no lower, to within 8 meV, so r²SCAN then relaxed the other. Longer repeats and other packings weren't searched, so it needn't be the lowest form, and a real film might reconstruct or break up. r²SCAN's relaxation has 0.1 eV of smearing, and k-points that span 40 Å or more. With those it also tried a start with parallel moments and one with mixed signs. The cell is 0.545 eV lower with moments, so it was relaxed again with them, and the other methods start from those. Each method's final run also started from larger moments, whose state is taken, with no further relaxation, if it's over 3 meV lower. Another magnetic order may be lower still.", "tests": "Our sums gave free electrons' exact conductance within 1% in one, two and three dimensions, but they can miscount at a node or a small gap, usually upwards, unless the mesh there is very fine. Several metals' bulk conductances are within about 1% of those that a second code, our DFT code, gave by another method, and CoSi's and CuAl2's within 3%. A finer mesh moved most tested bulks' by at most about 1%. In seven films, of Cu, Ru, Mo, NiAl, MoP, CoSi and NbAs, a cutoff of 600 eV, 5 Å more vacuum, denser k-points or a finer mesh for the bands moved r²SCAN's conductance by at most 1.1%, its excess energy by 0.4% and its work function by 0.03 eV (0.7%). ", "lab_check": "The conductance hasn't been checked against measurements. The work functions missed our check, on 24 clean faces of ten elements, in films of 1.5 nm or more, against Derry, Kern and Worth's recommended values (as arXiv:1902.07811 quotes them). On average r²SCAN's were 0.28 eV (5.9%) off, PBEsol's 0.20 eV (4.2%) and RPBE's 0.41 eV (8.7%), mostly too low, where our mark was 5%. Their changes between faces were 38 to 43% off, against a mark of 35%, though about 89% had the right sign.", "doubts": ["Some of these results are doubtful; see the notes after them."], "results": {"r²SCAN": {"ballistic_conductance_along": {"[10-1]": {"in_quanta_of_2e2_over_h_per_nm_of_width": 1.8, "per_area_of_the_cross_section_per_fOhm_m2": 0.183, "the_bulk's_per_fOhm_m2": 0.0659, "over_the_bulk's": 2.78, "quanta_with_the_chemical_potential_shifted_by_eV": {"-0.2": 3.06, "-0.1": 2.49, "+0.1": 1.53, "+0.2": 1.88}, "percent_in_the_up_spin": 59}, "[1-21]": {"in_quanta_of_2e2_over_h_per_nm_of_width": 1.77, "per_area_of_the_cross_section_per_fOhm_m2": 0.181, "the_bulk's_per_fOhm_m2": 0.0665, "over_the_bulk's": 2.72, "quanta_with_the_chemical_potential_shifted_by_eV": {"-0.2": 3.07, "-0.1": 2.5, "+0.1": 1.54, "+0.2": 1.88}, "percent_in_the_up_spin": 59}}, "density_of_states_at_the_chemical_potential_per_eV_and_atom_of_the_conductor": 0.254, "the_bulk's_density_of_states": 0.141, "mean_of_the_two_faces'_work_functions_eV": 4.87, "excess_energy_eV_per_atom": 0.405, "excess_energy_per_nominal_surface_J_m2": 2.34, "moments_in_the_atoms'_spheres_muB": {"least": -0.66, "most": 0.84, "sum": 7.15}}, "PBEsol": {"lengths_scaled_by": 1.0007, "ballistic_conductance_along": {"[10-1]": {"in_quanta_of_2e2_over_h_per_nm_of_width": 2.75, "per_area_of_the_cross_section_per_fOhm_m2": 0.281, "the_bulk's_per_fOhm_m2": 0.0761, "over_the_bulk's": 3.69, "quanta_with_the_chemical_potential_shifted_by_eV": {"-0.2": 3.02, "-0.1": 2.92, "+0.1": 2.41, "+0.2": 2.32}, "percent_in_the_up_spin": 36}, "[1-21]": {"in_quanta_of_2e2_over_h_per_nm_of_width": 2.79, "per_area_of_the_cross_section_per_fOhm_m2": 0.285, "the_bulk's_per_fOhm_m2": 0.0768, "over_the_bulk's": 3.71, "quanta_with_the_chemical_potential_shifted_by_eV": {"-0.2": 3.03, "-0.1": 2.94, "+0.1": 2.38, "+0.2": 2.31}, "percent_in_the_up_spin": 35}}, "density_of_states_at_the_chemical_potential_per_eV_and_atom_of_the_conductor": 0.77, "the_bulk's_density_of_states": 0.159, "mean_of_the_two_faces'_work_functions_eV": 4.91, "excess_energy_eV_per_atom": 0.465, "excess_energy_per_nominal_surface_J_m2": 2.68, "moments_in_the_atoms'_spheres_muB": {"least": -0.01, "most": 0.32, "sum": 1.49}}, "RPBE": {"lengths_scaled_by": 1.0161, "ballistic_conductance_along": {"[10-1]": {"in_quanta_of_2e2_over_h_per_nm_of_width": 2.67, "per_area_of_the_cross_section_per_fOhm_m2": 0.268, "the_bulk's_per_fOhm_m2": 0.0755, "over_the_bulk's": 3.55, "quanta_with_the_chemical_potential_shifted_by_eV": {"-0.2": 1.84, "-0.1": 2.41, "+0.1": 3.09, "+0.2": 2.09}, "percent_in_the_up_spin": 51}, "[1-21]": {"in_quanta_of_2e2_over_h_per_nm_of_width": 2.65, "per_area_of_the_cross_section_per_fOhm_m2": 0.266, "the_bulk's_per_fOhm_m2": 0.0762, "over_the_bulk's": 3.49, "quanta_with_the_chemical_potential_shifted_by_eV": {"-0.2": 1.83, "-0.1": 2.41, "+0.1": 3.07, "+0.2": 2.07}, "percent_in_the_up_spin": 50}}, "density_of_states_at_the_chemical_potential_per_eV_and_atom_of_the_conductor": 0.665, "the_bulk's_density_of_states": 0.172, "mean_of_the_two_faces'_work_functions_eV": 4.72, "excess_energy_eV_per_atom": 0.371, "excess_energy_per_nominal_surface_J_m2": 2.08, "moments_in_the_atoms'_spheres_muB": {"least": -0.04, "most": 0.57, "sum": 3.86}}, "PBEsol+SOC": {"no_result": "It's magnetic in PBEsol, and we added spin–orbit coupling only where there are no moments."}}, "agreement_on_the_conductance_per_area": {"[10-1]": {"range_across_methods_as_percent_of_their_mean": 40, "it_is": "above the bulk's in every method"}, "[1-21]": {"range_across_methods_as_percent_of_their_mean": 42, "it_is": "above the bulk's in every method"}}, "inside_the_film": {"about": "In r²SCAN. The shares of the conductance along [10-1] weigh each state by its projections on the atoms' spheres, which favour d orbitals.", "layers": 12, "spacings_of_the_top_layers_in_the_bulk_and_here_A": [[0.71, 0.499], [0.764, 0.797], [0.819, 0.85]], "percent_of_the_conductance_by_layer_from_the_top": [["Co", 13.2], ["Si3", 3.0], ["Co3", 39.5], ["Si", 0.6], ["Co", 4.8], ["Si3", 1.7], ["Co3", 12.9], ["Si", 0.6], ["Co", 4.7], ["Si3", 2.0], ["Co3", 15.7], ["Si", 1.3]]}, "structure_in_r²SCAN": {"repeat_A": [[6.1989, 0.0, 0.0], [3.0995, 5.3684, 0.0]], "currents'_directions": {"[10-1]": [1.0, 0.0, 0.0], "[1-21]": [0.0, -1.0, 0.0]}, "atoms_A": [["Si", 6.199, 3.579, 7.543], ["Co", 2.482, 0.392, 8.445], ["Co", 4.619, 1.953, 8.445], ["Co", 2.198, 3.023, 8.445], ["Si", 6.742, 1.454, 8.896], ["Si", 7.768, 5.112, 8.896], ["Si", 4.087, 4.171, 8.896], ["Co", 6.199, 3.579, 9.9], ["Si", 3.099, 1.789, 10.081], ["Co", 2.424, 3.995, 10.878], ["Co", 1.527, 0.102, 10.878], ["Co", 5.347, 1.271, 10.878], ["Si", 6.777, 5.029, 11.67], ["Si", 4.654, 3.355, 11.67], ["Si", 7.165, 2.353, 11.67], ["Co", 3.099, 1.789, 12.311], ["Si", 0.0, 0.0, 12.58], ["Co", 5.489, 2.194, 13.43], ["Co", 7.754, 3.656, 13.43], ["Co", 5.355, 4.887, 13.43], ["Si", 3.708, 3.31, 14.227], ["Si", 1.478, 1.556, 14.227], ["Si", 4.113, 0.502, 14.227], ["Co", 0.0, 0.0, 14.726]], "their_moments_muB": [0.01, 0.83, 0.83, 0.83, -0.04, -0.04, -0.04, 0.78, -0.02, 0.68, 0.68, 0.68, -0.02, -0.02, -0.02, 0.68, -0.03, 0.67, 0.67, 0.67, -0.01, -0.01, -0.01, -0.66]}, "notes_on_the_results": {"doubts": ["It has moments in r²SCAN, unlike the bulk in these runs. r²SCAN tends to overestimate a metal's moments, so they may be too large or spurious.", "The methods differ by over half on the largest moment, which is part of their spread."]}, "run_times": ["r²SCAN relaxation of a bulk crystal, in VASP, 2 runs (8 atoms): 38 to 70 s each on 16 vCPUs (AMD EPYC).", "r²SCAN bands of a bulk crystal, in VASP (8 atoms): 986 s on 32 vCPUs (Intel Xeon).", "PBEsol relaxation of a bulk crystal, in VASP, 2 runs (8 atoms): 15 to 37 s each on 16 vCPUs (AMD EPYC).", "PBEsol bands of a bulk crystal, in VASP (8 atoms): 560 s on 32 vCPUs (AMD EPYC).", "RPBE relaxation of a bulk crystal, in VASP, 2 runs (8 atoms): 25 to 71 s each on 16 vCPUs (AMD EPYC).", "RPBE bands of a bulk crystal, in VASP (8 atoms): 476 s on 32 vCPUs (Intel Xeon).", "PBEsol bands with spin–orbit coupling of a bulk crystal, in VASP (8 atoms): 2,521 s on 32 vCPUs (AMD EPYC).", "PBEsol relaxation of a film, in VASP, 2 runs (24 atoms): 836 to 1,227 s each on 32 vCPUs (AMD EPYC, Intel Xeon).", "r²SCAN relaxation of a film, in VASP, 2 runs (24 atoms): 966 to 1,150 s each on 32 vCPUs (AMD EPYC, Intel Xeon).", "r²SCAN single point of a film, in VASP, 3 runs (24 atoms): 660 to 2,288 s each on 32 vCPUs (AMD EPYC, Intel Xeon).", "r²SCAN relaxation of a film, in VASP, which ended unfinished (24 atoms): 3,147 s on 32 vCPUs (Intel Xeon).", "r²SCAN bands of a film, in VASP (24 atoms): 4,336 s on 32 vCPUs (AMD EPYC).", "r²SCAN single point of a bulk crystal, in VASP (8 atoms): 308 s on 16 vCPUs (AMD EPYC).", "PBEsol bands of a film, in VASP (24 atoms): 1,896 s on 32 vCPUs (Intel Xeon).", "PBEsol single point of a film, in VASP (24 atoms): 570 s on 32 vCPUs (Intel Xeon).", "PBEsol single point of a bulk crystal, in VASP (8 atoms): 90 s on 16 vCPUs (Intel Xeon).", "RPBE bands of a film, in VASP (24 atoms): 1,721 s on 32 vCPUs (Intel Xeon).", "RPBE single point of a film, in VASP (24 atoms): 718 s on 32 vCPUs (Intel Xeon).", "RPBE single point of a bulk crystal, in VASP (8 atoms): 104 s on 16 vCPUs (Intel Xeon)."]}